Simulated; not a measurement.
{"formula": "WFe5Ir6", "space_group": "Immm", "property": "altermagnetism and spin splitting", "method": {"name": "r²SCAN", "program": "dft", "known_error": "Its classing of a given order agreed with a second analysis for all 137 antiferromagnets in our tests, so it is as sure as the calculated order and structure."}, "notes": ["The values leave out spin–orbit coupling.", "The remaining notes are on the crystal's structure and ground state.", "r²SCAN puts the magnetic metals Cr, Fe and Co too low in energy beside many of their compounds, so one that has been made can seem unstable, most of all where that element is among its competing phases.", "r²SCAN can give a metal moments that are too large, or that the real one lacks, and can choose the wrong order."], "caution": "The crystal's structure or ground state is in some doubt; see the notes after the results.", "values": {"is_altermagnet": false, "largest_spin_moment_within_a_sphere_μB": 3.27}, "structure": {"cell": {"a": 3.94, "b": 7.024, "c": 11.782}, "sites": [["W", "2a", 0, 0, 0], ["Fe", "2d", 0.5, 0, 0.5], ["Fe", "4i", 0, 0, 0.3264], ["Fe", "4j", 0.5, 0, 0.1581], ["Ir", "4h", 0, 0.2394, 0.5], ["Ir", "8l", 0, 0.255, 0.1675]], "relaxed_in": "r²SCAN", "starting_structure": "a calculated one from the Alexandria database"}, "ground_state": {"method": "r²SCAN", "program": "dft", "energy_above_hull_meV_per_atom": 61, "magnetic_order": "antiferromagnetic"}, "notes_on_the_results": {"notes": ["In the calculated order, spins are opposed in half of the Fe2–Fe3 pairs at 2.80 Å and in half of the Fe1–Fe2 pairs at 2.84 Å. An element's sites are numbered as they come in the structure. The real crystal's pattern can be another.", "It isn't an altermagnet, since a translation takes one spin's atoms to the other's, which makes the two spins' bands the same at every k-point. None of the orders that were searched is one.", "The remaining notes are on the crystal's structure and ground state.", "In its magnetic order, a distortion strains the crystal by up to 0.2% and shifts atoms by up to 0.03 Å, which is averaged out in the structure that is given."]}}